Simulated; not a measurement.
{"material": "amorphous Zr₀.₆Al₀.₄O₁.₈ on monolayer WS₂", "family": "amorphous insulators on monolayer channels", "design": {"channel": "WS2", "host": "Zr", "guest": "Al", "share": 0.4, "nitrogen": 0}, "what": "one periodic stack of amorphous Zr₀.₆Al₀.₄O₁.₈ and monolayer WS₂, with two interfaces", "formula": "Al16W12Zr24H8O76S24", "method": "A stack is periodic, with one perfect trigonal prismatic sheet of 12 formula units between the two faces of a film of the insulator. The film was melted and quenched alone by the learned potential PET-MAD, with every mass set to 25 u, and four hydrogens on each face, which extra anions balance (two H₂O in an oxide). Restraints kept it within 21 Å, the anions apart, and each hydrogen on an anion near its face. That potential, with D3's dispersion, laid the sheet on the film and set the stack's height. Then r²SCAN+rVV10 relaxed its atoms for up to about eight steps at Γ, and r²SCAN at one other k-point lined up the sheet and the film's middle by the potentials at their atoms. The insulator's edges are medians over 6 cells of the glass alone, which PET-MAD quenched and r²SCAN relaxed. They are from PBE0 with 1/ε∞ of exact exchange, in one snapshot of PET-MAD's zero-point and 300 K vibrations. The sheet is cut from the 2H crystal, as r²SCAN+rVV10 relaxes that. Its edges are the free sheet's in HSE06, each moved as spin–orbit coupling moves r²SCAN's. The code is our DFT code, but for the crystal, the spin–orbit shifts and the glass's ε∞, which are VASP's.", "check_against_measurements": {"summary": "This method failed its check, against 20 barriers for holes by photoemission on MoS₂ and WS₂ of one or more layers. A change of insulator was 1.31 eV off (root mean square), where 0.5 was allowed and predicting no change gives 1.28. The values were 1.0 eV off, and the worst, one each of TiO₂ and ZnO, 2.5 eV. Three changes of channel on silica were 0.95 eV off, against 0.57. Six conduction edges by internal photoemission were from 0.4 eV too low to 1.4 eV too high. These figures are from before hydrogen was tethered to the anions in the melt. The channel's gap, which the barrier for electrons subtracts, is unchecked, as are the density, the permittivity and the bonds.", "properties": {}}, "caveats": ["The barriers rest on the dipoles of the film's faces, which the potential and the assumed amount of hydrogen set, and the standard errors leave that out. The potential feels no long-range field, and nothing keeps a film unpolarised. So a stack's barriers are for the film's middle, between faces whose own can differ by 2 eV. An insulator that is grown on a sheet may meet it quite differently, and its screening of the sheet's gap isn't included.", "A stack has a gap if r²SCAN gives it over 0.3 eV at its one k-point. The others are averaged in, and the mean is unsound if they are the majority.", "By our own rule, a cell is partly crystallised if its cations' strongest Bragg peak is over half a perfect crystal's. Glassy ones have 0.15 to 0.4 of it, and some lie between.", "The hybrid's gaps of these glasses can miss those of real films by about 2 eV either way. Silica's is 9.9 eV against a measured 8.9 (Afanas'ev and Stesmans, 2000).", "The quick quench leaves defects in some films, such as molecules of water, or silicon with under four anions."], "against_photoemission": "This very pair wasn't compared. In the check's ZrO₂ on monolayer WS₂, the barrier for holes is 0.57 eV below one group's measured value. This design may miss by another amount.", "this_stack": {"electron_barrier_ev": 1.668, "hole_barrier_ev": 2.324, "r2scan_gap_at_one_k_point_ev": 2.508}, "mean_of_all_stacks": {"electron_barrier_ev": 1.717, "hole_barrier_ev": 2.273, "percent_with_a_gap": 100.0}, "partly_crystallised": false, "strongest_bragg_peak_of_the_cations": 0.229, "closest_pair_across_without_hydrogen": {"atoms": "S–O", "angstrom": 3.1}, "hydrogens_on_no_anion": 0, "quench_ps": 14.1, "structure_from_learned_potential": {"lattice_angstrom": [[10.97, 0.0, 0.0], [-5.485, 9.5, 0.0], [0.0, 0.0, 25.577]], "sites_fractional": [["W", 0.1689, 0.6697, 0.0619], ["S", 0.8328, 0.3353, 0.0027], ["S", 0.8339, 0.3376, 0.1237], ["W", 0.3335, 0.0028, 0.0624], ["S", 0.9999, 0.669, 0.001], ["S", 0.0012, 0.6711, 0.1207], ["W", 0.1668, 0.1697, 0.0626], ["S", 0.8325, 0.8365, 0.0012], ["S", 0.8343, 0.8363, 0.1234], ["W", 0.3333, 0.503, 0.0627], ["S", 0.0, 0.1701, 0.0017], ["S", 0.0002, 0.1699, 0.124], ["W", 0.5, 0.8361, 0.0627], ["S", 0.1664, 0.5015, 0.0013], ["S", 0.1671, 0.504, 0.1238], ["W", 0.4997, 0.3363, 0.0627], ["S", 0.1676, 0.004, 0.001], ["S", 0.1661, 0.0023, 0.1233], ["W", 0.6665, 0.6695, 0.0626], ["S", 0.3333, 0.3364, 0.0015], ["S", 0.3331, 0.3364, 0.1237], ["W", 0.8335, 0.0031, 0.0627], ["S", 0.4999, 0.6696, 0.0016], ["S", 0.5, 0.6698, 0.1239], ["W", 0.6659, 0.1688, 0.0631], ["S", 0.3347, 0.8369, 0.0012], ["S", 0.3332, 0.8363, 0.1236], ["W", 0.8322, 0.5026, 0.0621], ["S", 0.5009, 0.17, 0.0017], ["S", 0.4996, 0.1696, 0.1238], ["W", 0.0003, 0.8379, 0.0615], ["S", 0.6662, 0.5028, 0.0014], ["S", 0.6672, 0.5033, 0.1236], ["W", 0.0011, 0.3366, 0.063], ["S", 0.667, 0.0036, 0.0018], ["S", 0.6667, 0.0029, 0.1239], ["Al", 0.3248, 0.7903, 0.3282], ["Al", 0.5283, 0.7655, 0.4878], ["O", 0.2456, 0.7644, 0.2687], ["O", 0.5387, 0.3884, 0.6428], ["O", 0.9594, 0.2219, 0.5835], ["O", 0.1169, 0.6495, 0.4282], ["O", 0.4343, 0.1238, 0.5423], ["O", 0.975, 0.1936, 0.7854], ["O", 0.0226, 0.5166, 0.7836], ["O", 0.0988, 0.4746, 0.2637], ["O", 0.0495, 0.3439, 0.6934], ["Al", 0.9754, 0.164, 0.7198], ["O", 0.2094, 0.1602, 0.5257], ["O", 0.7516, 0.8512, 0.7056], ["Al", 0.2493, 0.5034, 0.2962], ["O", 0.234, 0.9027, 0.4842], ["O", 0.8923, 0.1329, 0.4703], ["O", 0.8177, 0.1219, 0.6844], ["Zr", 0.2706, 0.4914, 0.6837], ["O", 0.991, 0.6368, 0.3256], ["O", 0.0514, 0.8614, 0.3979], ["Al", 0.2457, 0.9652, 0.4179], ["Zr", 0.2913, 0.8881, 0.6536], ["O", 0.0189, 0.3531, 0.3989], ["O", 0.1917, 0.4974, 0.6021], ["Zr", 0.0989, 0.1711, 0.4621], ["O", 0.7542, 0.8349, 0.3825], ["Al", 0.8835, 0.6915, 0.2891], ["O", 0.7405, 0.9195, 0.5898], ["O", 0.4481, 0.6697, 0.4307], ["Zr", 0.9114, 0.3191, 0.812], ["O", 0.9217, 0.3166, 0.8878], ["O", 0.4809, 0.4765, 0.3652], ["O", 0.8729, 0.6611, 0.731], ["Zr", 0.178, 0.324, 0.5727], ["O", 0.6655, 0.1386, 0.4948], ["Zr", 0.5698, 0.5563, 0.5921], ["Al", 0.0108, 0.2422, 0.3456], ["O", 0.5801, 0.3842, 0.7532], ["Zr", 0.7137, 0.486, 0.6948], ["Zr", 0.827, 0.2745, 0.4388], ["O", 0.1872, 0.3252, 0.3195], ["O", 0.4516, 0.0672, 0.4338], ["O", 0.5089, 0.874, 0.3383], ["O", 0.5433, 0.973, 0.7294], ["O", 0.2766, 0.6128, 0.3551], ["O", 0.7231, 0.2414, 0.7829], ["Zr", 0.7756, 0.0823, 0.5428], ["Zr", 0.7899, 0.5414, 0.4968], ["O", 0.0383, 0.0536, 0.6969], ["O", 0.1183, 0.835, 0.6991], ["O", 0.6246, 0.3961, 0.5492], ["O", 0.7369, 0.6435, 0.6453], ["O", 0.3108, 0.9281, 0.359], ["Zr", 0.1294, 0.9403, 0.5526], ["Zr", 0.2186, 0.5196, 0.4366], ["Zr", 0.9093, 0.8269, 0.68], ["O", 0.2616, 0.3532, 0.4231], ["Al", 0.8289, 0.8489, 0.5491], ["O", 0.8295, 0.5837, 0.4168], ["Al", 0.1438, 0.7152, 0.4944], ["O", 0.1315, 0.3526, 0.4977], ["O", 0.7181, 0.2968, 0.3799], ["O", 0.392, 0.4006, 0.5507], ["O", 0.2367, 0.6709, 0.6883], ["Zr", 0.5464, 0.0814, 0.3663], ["O", 0.4319, 0.0941, 0.8169], ["Al", 0.4018, 0.334, 0.7647], ["O", 0.2371, 0.6266, 0.5064], ["Al", 0.0009, 0.6795, 0.3918], ["O", 0.4906, 0.6595, 0.5425], ["O", 0.7094, 0.8858, 0.4863], ["O", 0.2379, 0.2961, 0.6463], ["O", 0.3442, 0.4478, 0.7448], ["Al", 0.2182, 0.1393, 0.6755], ["O", 0.9536, 0.8613, 0.6], ["O", 0.8758, 0.1894, 0.3016], ["Zr", 0.5266, 0.6872, 0.3511], ["O", 0.3736, 0.2851, 0.8316], ["O", 0.4512, 0.0872, 0.6639], ["O", 0.7038, 0.0659, 0.4], ["Zr", 0.3529, 0.6975, 0.5797], ["O", 0.4675, 0.8708, 0.5178], ["Zr", 0.0468, 0.6261, 0.7204], ["O", 0.9878, 0.7014, 0.5179], ["Zr", 0.4356, 0.2897, 0.5016], ["O", 0.4843, 0.2388, 0.3442], ["O", 0.2555, 0.1317, 0.4234], ["O", 0.4322, 0.604, 0.285], ["O", 0.2146, 0.081, 0.3062], ["Al", 0.7835, 0.9763, 0.4262], ["Al", 0.9356, 0.9069, 0.3626], ["Al", 0.0808, 0.6201, 0.2687], ["O", 0.3305, 0.1743, 0.7291], ["O", 0.9852, 0.0843, 0.3838], ["Zr", 0.6505, 0.4427, 0.3706], ["O", 0.9471, 0.8687, 0.2981], ["O", 0.2192, 0.8055, 0.5825], ["O", 0.7284, 0.6679, 0.5367], ["O", 0.8703, 0.4141, 0.4941], ["Zr", 0.6438, 0.9289, 0.6739], ["O", 0.7178, 0.5868, 0.3137], ["O", 0.6957, 0.2902, 0.6787], ["O", 0.975, 0.9595, 0.5074], ["Zr", 0.5573, 0.2311, 0.6093], ["Zr", 0.3199, 0.2742, 0.3601], ["Al", 0.4773, 0.0253, 0.4976], ["O", 0.9429, 0.6352, 0.2335], ["O", 0.7092, 0.1786, 0.5957], ["O", 0.2223, 0.0338, 0.6229], ["Zr", 0.549, 0.1578, 0.7409], ["O", 0.5836, 0.4095, 0.4504], ["O", 0.4483, 0.6111, 0.6395], ["Zr", 0.8859, 0.3063, 0.6436], ["O", 0.4631, 0.8636, 0.6285], ["O", 0.9206, 0.5056, 0.6625], ["H", 0.1174, 0.0152, 0.2937], ["H", 0.9045, 0.256, 0.2732], ["H", 0.2522, 0.0184, 0.3145], ["H", 0.9465, 0.6554, 0.1963], ["H", 0.4042, 0.1694, 0.8283], ["H", 0.2829, 0.2582, 0.846], ["H", 0.3439, 0.007, 0.8148], ["H", 0.8802, 0.3092, 0.9214]]}, "structure_after_r2scan": {"lattice_angstrom": [[10.97, 0.0, 0.0], [-5.485, 9.5, 0.0], [0.0, 0.0, 25.577]], "sites_fractional": [["W", 0.2144, 0.7569, 0.0627], ["S", 0.8802, 0.4236, 0.0018], ["S", 0.8802, 0.4232, 0.1239], ["W", 0.38, 0.0902, 0.0629], ["S", 0.0471, 0.7574, 0.0014], ["S", 0.0475, 0.7584, 0.1229], ["W", 0.2135, 0.2572, 0.0631], ["S", 0.8797, 0.924, 0.0014], ["S", 0.8803, 0.9239, 0.1242], ["W", 0.3802, 0.5904, 0.0632], ["S", 0.0472, 0.257, 0.0015], ["S", 0.0469, 0.2573, 0.1245], ["W", 0.547, 0.9237, 0.063], ["S", 0.214, 0.5901, 0.0015], ["S", 0.2132, 0.5903, 0.1245], ["W", 0.5469, 0.4238, 0.0631], ["S", 0.2139, 0.0912, 0.0014], ["S", 0.2134, 0.0903, 0.1243], ["W", 0.7135, 0.7571, 0.0629], ["S", 0.3802, 0.4239, 0.0018], ["S", 0.3802, 0.4238, 0.1246], ["W", 0.8803, 0.0907, 0.063], ["S", 0.5466, 0.7568, 0.0017], ["S", 0.5471, 0.7572, 0.1245], ["W", 0.7131, 0.2564, 0.0629], ["S", 0.3806, 0.9237, 0.0015], ["S", 0.3802, 0.9235, 0.1243], ["W", 0.8795, 0.5902, 0.0625], ["S", 0.5468, 0.2571, 0.0016], ["S", 0.5466, 0.2566, 0.1243], ["W", 0.0468, 0.9249, 0.0625], ["S", 0.7129, 0.5902, 0.0015], ["S", 0.7138, 0.5907, 0.1243], ["W", 0.0474, 0.4236, 0.0628], ["S", 0.7134, 0.09, 0.0015], ["S", 0.7135, 0.0903, 0.1244], ["Al", 0.3119, 0.7609, 0.328], ["Al", 0.5164, 0.7449, 0.4889], ["O", 0.2396, 0.7314, 0.2672], ["O", 0.52, 0.3651, 0.6426], ["O", 0.9402, 0.1993, 0.5835], ["O", 0.1023, 0.6156, 0.4292], ["O", 0.416, 0.1049, 0.5389], ["O", 0.958, 0.1696, 0.7853], ["O", 0.0063, 0.4925, 0.7838], ["O", 0.0893, 0.4411, 0.2646], ["O", 0.0314, 0.3187, 0.6928], ["Al", 0.9585, 0.1403, 0.7195], ["O", 0.1883, 0.1354, 0.528], ["O", 0.7341, 0.8243, 0.7047], ["Al", 0.2398, 0.4737, 0.298], ["O", 0.2196, 0.8732, 0.4837], ["O", 0.8775, 0.1072, 0.4719], ["O", 0.7997, 0.0971, 0.6843], ["Zr", 0.2537, 0.4675, 0.684], ["O", 0.9865, 0.6077, 0.3245], ["O", 0.0371, 0.8278, 0.3975], ["Al", 0.2306, 0.9337, 0.4171], ["Zr", 0.2756, 0.8639, 0.6533], ["O", 0.013, 0.3188, 0.401], ["O", 0.1768, 0.474, 0.6022], ["Zr", 0.0818, 0.1415, 0.4634], ["O", 0.738, 0.8028, 0.3828], ["Al", 0.8784, 0.6608, 0.2872], ["O", 0.7269, 0.8962, 0.5888], ["O", 0.4357, 0.6446, 0.4327], ["Zr", 0.8927, 0.2947, 0.8114], ["O", 0.8874, 0.2926, 0.8883], ["O", 0.4755, 0.4523, 0.3657], ["O", 0.8559, 0.6383, 0.73], ["Zr", 0.1587, 0.2986, 0.5732], ["O", 0.6508, 0.1166, 0.4933], ["Zr", 0.556, 0.5335, 0.5912], ["Al", 1.0, 0.2098, 0.347], ["O", 0.562, 0.3597, 0.7524], ["Zr", 0.6966, 0.4625, 0.6943], ["Zr", 0.8153, 0.2487, 0.4391], ["O", 0.18, 0.2982, 0.3248], ["O", 0.435, 0.0336, 0.432], ["O", 0.4961, 0.8464, 0.3389], ["O", 0.5239, 0.9486, 0.7293], ["O", 0.2663, 0.5847, 0.3562], ["O", 0.71, 0.2222, 0.7785], ["Zr", 0.7562, 0.0586, 0.5434], ["Zr", 0.7736, 0.514, 0.4962], ["O", 0.0209, 0.0296, 0.6959], ["O", 0.102, 0.8119, 0.6982], ["O", 0.6062, 0.3757, 0.5488], ["O", 0.7232, 0.6202, 0.6436], ["O", 0.2936, 0.8963, 0.3576], ["Zr", 0.1142, 0.9135, 0.5518], ["Zr", 0.2099, 0.4918, 0.4396], ["Zr", 0.8928, 0.8033, 0.6782], ["O", 0.2733, 0.3284, 0.4334], ["Al", 0.8125, 0.8255, 0.5454], ["O", 0.8178, 0.5549, 0.4155], ["Al", 0.1285, 0.6862, 0.4948], ["O", 0.1142, 0.3277, 0.4975], ["O", 0.7097, 0.2675, 0.3781], ["O", 0.3734, 0.3806, 0.55], ["O", 0.2189, 0.6462, 0.688], ["Zr", 0.535, 0.0517, 0.366], ["O", 0.4189, 0.0704, 0.8166], ["Al", 0.3833, 0.3086, 0.7644], ["O", 0.2279, 0.6037, 0.507], ["Al", 0.9899, 0.6471, 0.391], ["O", 0.4795, 0.6403, 0.5437], ["O", 0.6987, 0.8599, 0.4865], ["O", 0.2207, 0.2709, 0.6461], ["O", 0.3255, 0.4222, 0.745], ["Al", 0.2011, 0.1141, 0.6747], ["O", 0.9382, 0.8402, 0.5974], ["O", 0.8712, 0.158, 0.3007], ["Zr", 0.5132, 0.6614, 0.3533], ["O", 0.357, 0.259, 0.8311], ["O", 0.435, 0.0637, 0.6624], ["O", 0.6936, 0.0387, 0.3999], ["Zr", 0.3384, 0.6729, 0.5809], ["O", 0.4601, 0.8537, 0.5189], ["Zr", 0.0298, 0.6038, 0.7211], ["O", 0.9729, 0.6736, 0.5179], ["Zr", 0.4131, 0.2725, 0.4986], ["O", 0.4715, 0.2087, 0.3456], ["O", 0.2365, 0.0979, 0.4239], ["O", 0.4226, 0.5761, 0.2869], ["O", 0.2036, 0.0564, 0.3081], ["Al", 0.7739, 0.9497, 0.426], ["Al", 0.9197, 0.8717, 0.3631], ["Al", 0.074, 0.589, 0.267], ["O", 0.3144, 0.1498, 0.7281], ["O", 0.9658, 0.0485, 0.3856], ["Zr", 0.6431, 0.4145, 0.369], ["O", 0.9334, 0.8357, 0.2985], ["O", 0.2057, 0.7808, 0.582], ["O", 0.7143, 0.6434, 0.535], ["O", 0.8556, 0.3879, 0.4942], ["Zr", 0.6262, 0.9038, 0.6748], ["O", 0.7125, 0.5449, 0.3091], ["O", 0.676, 0.2674, 0.677], ["O", 0.9622, 0.9314, 0.5032], ["Zr", 0.5371, 0.2091, 0.6074], ["Zr", 0.3146, 0.249, 0.3637], ["Al", 0.4621, 0.004, 0.497], ["O", 0.9444, 0.6143, 0.2306], ["O", 0.6889, 0.1545, 0.5952], ["O", 0.2062, 0.008, 0.6222], ["Zr", 0.5296, 0.1341, 0.7392], ["O", 0.5726, 0.3786, 0.4495], ["O", 0.4321, 0.5865, 0.6402], ["Zr", 0.8658, 0.2819, 0.644], ["O", 0.4481, 0.8398, 0.6291], ["O", 0.9041, 0.4816, 0.6635], ["H", 0.1081, 0.9934, 0.2944], ["H", 0.904, 0.2261, 0.2727], ["H", 0.2388, 0.9914, 0.316], ["H", 0.9671, 0.6636, 0.1974], ["H", 0.3857, 0.1403, 0.8285], ["H", 0.2708, 0.2401, 0.8476], ["H", 0.3389, 0.9771, 0.8193], ["H", 0.8784, 0.3495, 0.9148]]}, "definitions": "The barrier for holes is the channel's valence edge less the insulator's, and that for electrons is the insulator's conduction edge less the channel's. By our own rule, the glass's valence edge passes over one filled level for every 20 anions, which in oxides usually puts it 0.2 to 0.7 eV under the highest, and with nitrogen can put it further. Its conduction edge passes over up to as many empty levels that are spread over fewer than ten atoms.", "run_times": ["r²SCAN and HSE06 on the channel in our DFT code, 2 runs (3 to 12 atoms): 22 to 28 s each on 16 vCPUs (AMD EPYC, Intel Xeon).", "melt, quench and vibrations of the glass with PET-MAD, 6 runs (112 atoms): 2,454 to 3,212 s each on 4 vCPUs (AMD EPYC).", "r²SCAN relaxation of the glass in our DFT code, 6 runs (112 atoms): 98 to 473 s each on 16 vCPUs (AMD EPYC, Intel Xeon).", "levels of the glass in our DFT code, once with HSE06 and twice with dielectric-dependent PBE0, 6 runs (112 atoms): 279 to 484 s each on 16 vCPUs (AMD EPYC, Intel Xeon).", "melt and quench of the film with PET-MAD, 16 runs (124 atoms): 737 to 2,290 s each on 4 vCPUs (AMD EPYC, Intel Xeon).", "relaxation of the sheet on the film with PET-MAD and D3, 16 runs (160 atoms): 264 to 735 s each on 4 vCPUs (AMD EPYC, Intel Xeon).", "r²SCAN+rVV10 relaxation of the stack in our DFT code, 16 runs (160 atoms): 63 to 152 s each on 16 vCPUs (AMD EPYC, Intel Xeon)."]}